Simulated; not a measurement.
{"formula": "Ba3MgNb2O9", "space_group": "P-3m1", "property": "the electronic and static permittivities, Born charges and optical vibrations at Γ", "method": {"name": "the dielectric response, starting from the crystal as relaxed in PBE+D3", "program": "our DFT code", "run_in": "PBE+D3", "as_run": ["Our DFT code calculated the response to a field and the vibrations at Γ by perturbation theory in PBE+D3, for the relaxed crystal."], "by_quantity": ["birefringence: PBE+D3, of the electrons alone, at long wavelengths; in size", "refractive index: PBE+D3, of the electrons alone, at long wavelengths"], "in_general": "Perturbation theory gives the electronic permittivity and, except in most magnets, the Born charges. Where it can't take the ground state's functional, another stands in. Harmonic vibrations give the ions' part. Against measurements, r²SCAN's electronic permittivity was typically 5% off (HSE06's 2%), at worst 31% high or 66% low, and the top frequency 3%. Across 120 crystals, r²SCAN's static permittivity was typically 4% off below 20, and 21% above. Our DFT code gives the electrons' response and force constants. A repeat uses VASP. Our own scripts take slopes where runs give only forces or Berry phases, impose symmetry and sum rules, find the modes, and apply Gonze and Lee's formulas."}, "notes": ["Our DFT code calculated the response to a field and the vibrations at Γ by perturbation theory in PBE+D3, for the relaxed crystal."], "structure": {"cell": {"a": 5.781, "c": 7.095}, "sites": [["Ba", "1a", 0, 0, 0], ["Ba", "2d", "1/3", "2/3", 0.3328], ["Mg", "1b", 0, 0, 0.5], ["Nb", "2d", "1/3", "2/3", 0.8209], ["O", "3e", 0.5, 0, 0], ["O", "6i", 0.1713, 0.8287, 0.6739]], "relaxed_in": "PBE+D3", "starting_structure": "a measured one from the Crystallography Open Database"}, "values": {"electronic_permittivity": 4.86, "static_permittivity": 42.9, "refractive_index": 2.204, "birefringence": 0.038, "lowest_optical_vibration_at_Γ_in_cm⁻¹": 95, "highest_vibration_at_Γ_without_the_longitudinal_shift_in_cm⁻¹": 774, "highest_vibration_at_Γ_with_the_longitudinal_shift_in_cm⁻¹": 777}, "notes_on_the_results": {"notes": ["Electronic permittivity ε∞, with the ions held: 4.91 in the plane of a and b and 4.75 along c, with a mean of 4.86. Well below the gap and above the vibrations, the mean gives a refractive index of 2.204, and the birefringence is 0.038, with the lower index for a field along c.", "Born charges in e, as means over directions: Ba1 +2.75 (principal values +2.02, +3.12 and +3.12), Ba2 +2.82 (principal values +2.65, +2.65 and +3.17), Mg +2.89, Nb +6.57, O1 −2.99 (principal values −5.26, −1.89 and −1.82), O2 −2.58 (principal values −3.67, −2.04 and −2.03).", "Static permittivity, with the ions free and the cell held: 49.7 in the plane of a and b and 29.3 along c, with a mean of 42.9. Of the 38.0 that the ions add to the mean, 14.2 comes from the vibration at 131 cm⁻¹ (kinetic energy 47% O, 41% Ba and 11% Nb), 11.9 from that at 192 cm⁻¹ (54% O and 41% Nb) and 3.61 from that at 271 cm⁻¹ (45% O, 28% Mg and 25% Nb). The lowest vibration that adds 0.1 or more is at 95 cm⁻¹ (95% Ba), and adds 0.88. The polar vibrations' mean frequency, weighted by what each adds and taken over inverse squares, is 155 cm⁻¹.", "Optical vibrations at Γ, without the longitudinal shift, run from 95 to 774 cm⁻¹, and number 42. The lowest one's kinetic energy is 95% Ba, and the highest one's 99% O. With the field that a long polar wave brings, the highest frequency in any direction is 777 cm⁻¹."]}, "run_times": {"this_calculation": ["Our DFT code, PBE+D3 DFPT Γ-point phonons, permittivity and Born charges with their ground state (15 atoms, 4×4×4 k-mesh, 4×4×4 k-mesh for the field's response in a reduced basis): 2.9 min on 16 vCPUs (AMD EPYC)."]}}